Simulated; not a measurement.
{"fragment": "CCHCCO", "formula": "C4HO", "face": "Ru(10-15)", "about": "Part of a network of reactions for the thermal atomic layer deposition of Ru on itself. The slab was cut from the crystal at rev-vdW-DF2's lattice (a = 2.711, c = 4.276 Å), and is 7.2 Å thick, with its lowest 50% of atoms held. It has narrow (0001) terraces, between steps of both close-packed sorts. In rev-vdW-DF2's tests of this slab with Cl, CO and an adatom, a finer k-mesh than the energies' moved an energy of adsorption by up to 0.01 eV (0.6%), a wider cell (where the site was the same) by 0.01 eV (0.6%), and more held layers by 0.13 eV (7.0%), where the percentages are of those energies' mean size.", "method": "Plane-wave PAW DFT. rev-vdW-DF2 made the structures and vibrations, from starts that learned potentials proposed, and r²SCAN+rVV10, optB88-vdW and RPBE are single points on those structures. optB88-vdW is close kin to rev-vdW-DF2, so their agreement shows little, and RPBE has no dispersion, so it binds large fragments too weakly. A star marks what is adsorbed. Each fragment is alone in its cell on a clean face, where a film that grows is crowded and rough. Energies are electronic, with no zero-point energy unless they say so. The slab is Ru80, with its lowest 40 atoms held, in a cell of 1.35 nm² by 22.5 Å, with a dipole correction. Its k-mesh is 2×2 shifted for structures and 3×3 for energies, which are extrapolated from a Gaussian smearing of 0.2 eV. Each energy had a search for lower electronic states. rev-vdW-DF2's also tested for a magnet, and the other methods have spin only where it found one. Free molecules and solids were relaxed in rev-vdW-DF2 too, in cells and meshes of their own, and each method has one cutoff for them and the slab. Atoms count as bonded within 1.22 times the sum of their covalent radii plus 0.1 Å, and hollows of different stacking aren't told apart. Wavenumbers are with the slab held still, so by the reduced mass the stretch of a bond to one of its atoms is too low, by up to about half where that atom is much the lighter.", "search": "The learned potential PET-MAD relaxed 112 starts, which were made by docking it at random sites. It then tried 96 changes to the lowest. Another learned potential relaxed 144 more starts. DFT relaxed 5 of the proposed structures.", "known_errors": ["Against 9 binding energies of H, O and small molecules on Ru, Rh and Ir, derived from measurements, the mean absolute error was 0.33 eV (29% of the mean size) in rev-vdW-DF2, 0.49 (43%) in r²SCAN+rVV10, 0.33 (29%) in optB88-vdW and 0.29 (25%) in RPBE. In rev-vdW-DF2, all of them were too strong. RPBE's error is mostly that of NH₃ and two alkanes, which it binds too weakly or not at all. In rev-vdW-DF2, 7 differences between them of over 0.2 eV (0.61 on average) were 25% off, and 100% had the right sign. So rev-vdW-DF2 missed our pass mark (0.2 eV and 25%, with differences under 50% off and 85% right in sign). Trends between faces are barely tested. No measured case had a halogen, a precursor or a large ligand, or was on Mo or a compound.", "A random 75 early fragments were searched again, about three times as hard and from another seed. In rev-vdW-DF2 that found a state over 0.1 eV lower (3% of a mean formation energy) in 6 of them, by at most 0.8 eV. The larger ones among them had had about 50 to 65 starts on PET-MAD, where later ones have 112."], "first_starts_that_became_something_else_on_PET-MAD": {"cyclo[C(CO)CCH]*": 2, "CCHCC* + O*": 1}, "formation_energy_eV": {"reaction": "4 CH4(g) + H2O(g) → CCHCCO* + 8.5 H2(g)", "rev-vdW-DF2": 4.36, "r²SCAN+rVV10": 4.87, "optB88-vdW": 4.49, "RPBE": 6.03, "range": "1.67 eV, 34% of their mean size (0.51 eV without RPBE)", "signs": "agree"}, "in_rev-vdW-DF2": {"bonded": "C to 3 Ru; C to 1 Ru; C to 2 Ru (×2); O to 1 Ru", "bonds_to_the_slab_Å": {"C1–Ru(s)": [1.99, 2.02, 2.13], "C2–Ru(s)": [2.23], "C4–Ru(s)": [2.07, 2.33], "C5–Ru(s)": [2.1, 2.12], "O6–Ru(s)": [2.13]}, "own_bonds_Å": {"C1–C2": 1.43, "C2–H3": 1.1, "C2–C4": 1.44, "C4–C5": 1.43, "C5–O6": 1.29}, "bader_charge_e": -1.28, "bader_charges_e": {"C1": -0.49, "C2": -0.07, "H3": 0.07, "C4": -0.25, "C5": 0.45, "O6": -1.0}, "work_function_eV": {"clean": 4.87, "with_it": 4.98}, "d_band_centre_of_the_bonded_atoms_when_clean_eV": -1.44, "largest_move_of_a_slab_atom_Å": 0.13, "wavenumbers_cm-1": "150 207 239 267 313 355 393 413 490 546 739 820 945 1114 1161 1260 1363 3011", "poses_and_their_eV_above_it_on_the_structures_mesh": [["C to 3 Ru; C to 1 Ru; C to 2 Ru (×2); O to 1 Ru", 0.0], ["C to 3 Ru; C to 1 Ru (×2); C to 2 Ru", 0.04], ["C to 4 Ru; C to 1 Ru; C to 3 Ru; C to 2 Ru; O to 2 Ru", 0.12], ["C to 3 Ru (×2); C to 1 Ru; C to 2 Ru; O to 1 Ru", 0.16]], "structure_Å": "C1 0.00 0.00 0.74; C2 0.98 0.90 1.26; H3 0.85 1.44 2.21; C4 2.15 1.12 0.45; C5 3.33 1.83 0.84; O6 3.60 2.71 1.75; Ru(s) 0.49 -1.31 -0.72; Ru(s) 0.17 1.55 -0.71; Ru(s) -1.85 -0.11 0.02; Ru(s) 2.49 0.33 -1.43; Ru(s) 4.50 3.35 -0.07; Ru(s) 4.78 0.63 -0.10"}, "run_times": ["a search for a fragment's poses with the learned potential PET-MAD (86 atoms): 818 s on 16 vCPUs (AMD EPYC).", "relaxations with a learned potential, and not DFT (86 atoms): 17 s on one shared H100.", "rev-vdW-DF2 relaxation of a slab, 6 runs (80 to 86 atoms): 45 to 408 s each on 16 vCPUs (AMD EPYC, Intel Xeon).", "rev-vdW-DF2 single point on a slab, with a search for lower electronic states, 4 runs (80 to 86 atoms): 29 to 498 s each on 16 vCPUs (AMD EPYC).", "r²SCAN+rVV10 single point on a slab, with a search for lower electronic states, 2 runs (80 to 86 atoms): 156 to 237 s each on 16 vCPUs (AMD EPYC).", "optB88-vdW single point on a slab, with a search for lower electronic states, 2 runs (80 to 86 atoms): 54 to 75 s each on 16 vCPUs (AMD EPYC).", "RPBE single point on a slab, with a search for lower electronic states, 2 runs (80 to 86 atoms): 37 to 52 s each on 16 vCPUs (AMD EPYC).", "rev-vdW-DF2 force constants of an adsorbate by finite differences in the DFT code (86 atoms): 1,185 s on 16 vCPUs (Intel Xeon)."]}